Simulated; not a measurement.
{"formula": "MnPd4Au4", "space_group": "I4/mmm", "property": "plasma frequency and Fermi velocity", "method": {"name": "r²SCAN", "program": "The DFT code and BoltzTraP2 26.3.1", "known_error": "In our tests on 28 metals, its plasma frequencies missed the measured ones by 13% in the median and were mostly too high, most of all in the magnets Fe and FeSn, at 1.7 and 2.6 times the measured."}, "notes": ["BoltzTraP2 interpolated the bands from 150 irreducible k-points. The sums over the Fermi surface are at 300 K, without spin–orbit coupling. The plasma frequency is Drude's, unscreened. All electrons are taken to have one mean free path λ, which isn't calculated. Correlations that make electrons heavier are left out.", "These are the figures of the magnetic order that is given, and can change much with that order.", "The remaining notes are on the crystal's structure and ground state.", "r²SCAN can give a metal moments that are too large, or that the real one lacks, and can choose the wrong order."], "structure": {"cell": {"a": 8.438, "c": 4.049}, "sites": [["Mn", "2a", 0, 0, 0], ["Pd", "8i", 0.3322, 0, 0], ["Au", "8h", 0.3339, 0.3339, 0]], "relaxed_in": "r²SCAN", "starting_structure": "a calculated one from the Alexandria database"}, "values": {"plasma_frequency_eV": 5.97, "rms_fermi_velocity_1e5_m_per_s": 8.07, "resistivity_times_mean_free_path_1e-16_ohm_m2": 11.7, "lowest_plasma_frequency_eV": 5.6, "highest_plasma_frequency_eV": 6.15, "resistivity_times_mean_free_path_along_best_axis_1e-16_ohm_m2": 11.2, "resistivity_times_mean_free_path_along_worst_axis_1e-16_ohm_m2": 12.9, "spin_polarisation_of_current_percent": 17}, "ground_state": {"method": "r²SCAN", "program": "dft", "energy_above_hull_meV_per_atom": 14, "magnetic_order": "ferromagnetic"}, "notes_on_the_results": {"notes": ["The plasma frequency is 6.15 eV in the ab plane and 5.60 along c, with a root mean square of 5.97.", "The resistivity times λ is 11.2 × 10⁻¹⁶ Ω m² in the ab plane and 12.9 along c, with a harmonic mean of 11.7.", "The mean plasma frequency is 4.57 eV for the majority spin and 3.84 eV for the minority spin, which add in squares. In these sums the two spins have 0.15 and 0.18 states per eV and atom, with root-mean-square velocities of 9.16 and 7.03 × 10⁵ m/s. With one relaxation time, the current's spin polarisation is 17%, in favour of the majority spin.", "The remaining notes are on the crystal's structure and ground state.", "Another structure of this formula, one from Alexandria in space group I4/mmm too but with its atoms arranged differently, lies 10 meV per atom below the crystal."]}, "run_times": {"this_property": ["r²SCAN single point with band energies, 3 runs (9 atoms, 768 k-points, spin-polarised): from 15 s (bands at 78 k-points) to 34 s (bands at 320 k-points) on 16 vCPUs (AMD EPYC), summing to 69 s.", "BoltzTraP2, band interpolation and Boltzmann transport, 2 runs (9 atoms, 11 bands): 30 s (150 irreducible k-points) and 31 s (78 irreducible k-points) on 4 vCPUs (AMD EPYC).", "Together these used 22 vCPU-minutes."]}}